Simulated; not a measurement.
{"formula": "Mg2ZnP2", "space_group": "P3m1", "property": "self-trapping of a carrier as a small polaron", "of": {"carrier": "electron"}, "method": {"name": "r²SCAN supercell at one k-point, searched from several distortions in PBEsol, with the carrier's self-interaction avoided by taking its energy from an orbital of the distorted, neutral cell and its forces from a run with a twentieth of it", "program": "VASP 6.6.1, with our DFT code for the permittivities", "known_error": "In 34 cases in oxides and halides, of which only three were free holes, it agreed with measurement on whether a carrier traps itself."}, "notes": ["A starting distortion around a single atom was calculated for Mg and Zn, and for no other element.", "Only a few of the crystal's bonds and sites were distorted, so a trap elsewhere isn't ruled out.", "The remaining notes are on the crystal's structure and ground state.", "The gap in r²SCAN is typically 20 to 30% too narrow, by our tests."], "values": {"trapping_energy_eV": 0.0}, "structure": {"cell": {"a": 4.015, "c": 6.551}, "sites": [["Mg", "1a", 0, 0, 0], ["Mg", "1b", "1/3", "2/3", 0.3596], ["Zn", "1c", "2/3", "1/3", 0.7272], ["P", "1a", 0, 0, 0.6099], ["P", "1c", "2/3", "1/3", 0.1335]], "relaxed_in": "r²SCAN", "starting_structure": "a calculated one from the Materials Project"}, "ground_state": {"method": "r²SCAN", "program": "our DFT code", "energy_above_hull_meV_per_atom": 15, "magnetic_order": "none"}, "notes_on_the_results": {"notes": ["The supercell has 50 atoms, and its images lie 9.6 Å apart. In that cell, at one mean-value k-point, away from Γ, VASP relaxed four starting distortions with PBEsol, in which none bound the electron, and then the likeliest of them with r²SCAN. In r²SCAN, at that k-point, the undistorted cell's lowest empty orbital is 44% on Zn, 31% on Mg and 25% on P, counting only what lies within spheres about the atoms, which would miss much of it if it is s-like.", "No self-trapped electron was found. From the likeliest starting structure it spread too far to count as localised in both functionals, even when the forces that it exerts on the atoms were artificially increased. So the trapping energy is given as 0. A large polaron, wider than the cell, isn't ruled out."]}, "run_times": {"this_property": ["Our DFT code, r²SCAN single point (5 atoms, 144 k-points): 5 s on 4 vCPUs (AMD EPYC).", "Our DFT code, r²SCAN DFPT Γ-point phonons, permittivity and Born charges with their ground state (5 atoms, 196 k-points, 600-point k-mesh for the density and further k-points of its own for the field's response): 52 s on 4 vCPUs (AMD EPYC 9R45)."]}}